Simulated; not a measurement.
{"formula": "ZrO2", "space_group": "Pnma", "property": "band gap", "method": {"name": "HSE06, without phonons or spin–orbit coupling, but for the values that name the coupling", "program": "dft", "known_error": "In our tests on crystals other than halides to which it gave 4 to 6 eV, HSE06 missed 14 measured band gaps by 0.4 eV on average, nearly always too narrow, and 28 edges of absorption by as much, either way."}, "caution": "The crystal's structure or ground state is in some doubt; see the notes after the results.", "values": {"band_gap_eV": 5.52, "gap_type": "direct", "valence_top_at": "Γ", "conduction_bottom_at": "Γ", "least_direct_gap_eV": 5.52, "band_gap_with_spin_orbit_eV": 5.52}, "measured": ["Measured on ZrO2 (P21/c): band gap 5.5 eV.", "Measured on ZrO2 (phase not stated): band gap 5.6 eV.", "Measured on ZrO2 (phase not stated): band gap 5.8 eV (indirect).", "Measured on ZrO2 (monoclinic, P21/c): smallest direct gap 5.3 eV (electron energy loss spectroscopy)."], "structure": {"cell": {"a": 20.037, "b": 3.264, "c": 4.949}, "sites": [["Zr", "4c", 0.071, 0.25, 0.001], ["Zr", "4c", 0.3101, 0.25, -0.0006], ["O", "4c", 0.1435, 0.25, 0.3045], ["O", "4c", 0.2365, 0.25, 0.6921], ["O", "4c", 0.3851, 0.25, 0.2925], ["O", "4c", 0.4767, 0.25, 0.6861]], "relaxed_in": "r²SCAN", "starting_structure": "a calculated one from the Materials Project"}, "ground_state": {"method": "r²SCAN", "program": "dft", "energy_above_hull_meV_per_atom": 105, "band_gap_eV": 4.41, "magnetic_order": "none"}, "notes_on_the_results": {"notes": ["Spin–orbit coupling doesn't change the gap in r²SCAN on this structure, and so is taken not to change HSE06's.", "The remaining notes are on the crystal's structure and ground state.", "The crystal's relaxation moved far from the starting structure.", "The crystal lies 105 meV per atom above another structure of this formula, a measured one (COD 2300296) in space group P2_1/c."]}, "run_times": {"this_property": ["HSE06 single point with band energies (24 atoms, 24 k-points, bands at 6 k-points): 15 s on 16 vCPUs (AMD EPYC).", "r²SCAN+SOC single point with band energies (24 atoms, 30 k-points, with a search for the band edges over many further k-points): 36 s on 16 vCPUs (Intel Xeon).", "Together these used 14 vCPU-minutes.", "Of these, the runs added for a study of the band edges with spin–orbit coupling (methods run: r²SCAN+SOC) used 9.6 vCPU-minutes.", "A calculation may also rest on runs that weren't added for it."]}}